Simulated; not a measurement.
{"material": "amorphous Hf₆₂Al₂₇Zr₁₁ oxide", "nominal_atomic_percent": {"Al": 9.42, "Hf": 21.64, "O": 65.1, "Zr": 3.84}, "how_its_cells_were_made": "The learned potential PET-MAD-S 1.6 cooled 6 melts of about 102 atoms (starting temperature 4000 to 4500 K) at 88 to 98 K/ps, with its pressure corrected to DFT's, to 45% of their starting temperature, and then to 300 K in a few ps. VASP, in r²SCAN+rVV10 without spin, then relaxed each glass's atoms and volume at 0 K. Springs kept the hot anions from pairing. So fast a quench leaves more disorder than a real glass has, and the composition may really crystallise or unmix.", "cell": "Number 6 of 6. One cell's values scatter about the glass's.", "atoms_in_the_cell": {"Al": 10, "Hf": 22, "O": 65, "Zr": 3}, "structure": {"method": "A learned potential's quench, last relaxed in r²SCAN+rVV10 by our DFT code.", "cubic_cell_side_angstrom": 10.61, "positions_angstrom": {"Al": [[6.42, 6.69, 3.72], [5.17, 1.59, 6.19], [2.81, 1.86, 3.88], [6.25, 2.98, 8.94], [5.83, 1.96, 3.22], [10.14, 8.8, 6.68], [0.77, 5.21, 2.55], [8.91, 6.17, 1.5], [8.68, 3.53, 2.97], [1.1, 5.87, 10.28]], "Hf": [[6.4, 4.77, 1.04], [2.3, 0.13, 6.3], [3.54, 5.01, 5.08], [5.07, 8.49, 10.14], [0.8, 1.87, 1.24], [2.39, 2.69, 8.27], [7.72, 9.68, 2.48], [8.29, 2.02, 0.42], [10.44, 2.79, 5.75], [4.01, 5.17, 9.93], [1.1, 5.4, 7.42], [3.94, 7.96, 7.21], [4.29, 2.02, 0.33], [8.25, 8.69, 10.24], [1.37, 9.04, 9.51], [3.48, 7.0, 2.09], [5.19, 9.53, 4.56], [9.78, 0.95, 8.33], [9.32, 6.28, 5.23], [8.49, 4.96, 9.14], [1.57, 7.81, 4.8], [3.13, 10.12, 1.73]], "O": [[3.86, 0.71, 4.81], [9.59, 5.11, 3.04], [2.32, 2.11, 10.39], [0.39, 3.31, 7.61], [9.5, 2.22, 2.11], [5.01, 9.35, 8.31], [8.18, 2.85, 9.05], [6.28, 2.06, 10.47], [0.16, 7.14, 6.55], [10.43, 9.56, 8.21], [0.16, 6.27, 1.2], [7.42, 5.83, 4.83], [4.71, 6.25, 3.6], [8.25, 0.05, 0.75], [6.31, 4.72, 9.55], [4.32, 1.56, 2.33], [8.11, 10.32, 8.66], [0.16, 4.87, 5.55], [1.48, 7.13, 9.06], [7.23, 6.0, 2.31], [5.79, 2.61, 4.83], [8.75, 7.98, 1.8], [4.3, 6.84, 8.83], [6.96, 3.09, 2.38], [1.26, 0.97, 7.95], [1.15, 3.64, 1.95], [8.52, 8.31, 6.27], [3.26, 8.98, 5.36], [5.06, 6.51, 0.71], [3.13, 8.39, 0.41], [2.16, 4.66, 9.17], [8.31, 6.54, 10.43], [10.35, 7.46, 3.95], [4.58, 3.97, 1.01], [4.34, 3.18, 9.12], [4.37, 8.91, 2.74], [10.15, 1.69, 10.22], [8.65, 3.31, 4.73], [2.61, 4.13, 6.72], [6.24, 2.61, 7.26], [1.94, 8.49, 2.82], [1.29, 10.21, 0.71], [6.05, 0.05, 6.11], [1.43, 1.74, 5.15], [3.29, 3.48, 3.99], [2.51, 9.28, 7.8], [2.58, 5.8, 0.73], [8.42, 4.24, 0.7], [6.76, 8.4, 3.77], [2.61, 6.61, 6.2], [6.42, 0.32, 3.37], [5.22, 5.02, 6.07], [3.66, 1.5, 7.17], [9.62, 10.09, 2.98], [6.56, 8.89, 0.78], [0.72, 9.52, 5.59], [1.92, 0.94, 2.67], [10.4, 5.32, 9.15], [8.35, 5.05, 7.13], [4.31, 10.58, 0.16], [9.35, 1.35, 6.5], [5.57, 8.09, 6.04], [2.08, 6.02, 3.52], [6.93, 7.96, 8.91], [10.27, 8.58, 10.54]], "Zr": [[0.03, 8.78, 2.0], [6.93, 4.06, 5.91], [6.94, 9.22, 7.32]]}}, "density": {"method": "The volume that VASP's r²SCAN+rVV10 gave after the learned potential's quench.", "known_error": "It was 4% from the measured density (root mean square) in 45 oxide glasses and dense films.", "g_per_cm3": 7.66}, "thermal_conductivity": {"method": "Calculated by the harmonic theory of Allen and Feldman, in r²SCAN+rVV10 without spin, by our plane-wave PAW DFT code. That relaxed the cell's atoms again at its volume, to 0.003 eV/Å, and found its force constants by perturbation theory, at 500 eV and Γ. They were interpolated to 4×4×4 wavevectors, with the long-ranged forces of the Born charges. A mode's diffusivity sums its couplings to the others by the heat flux, and we gave that sum's delta function a Gaussian's standard deviation of 1.3 meV, which is four spacings of the lower half of the modes. The modes have Bose–Einstein statistics, and the structure is frozen at every temperature. Anharmonicity, the long free paths of sound waves, any electrons' heat and a film's interfaces are left out.", "known_error": "It usually reads low, and it failed its check on films. For about 55 bulk oxide glasses at room temperature, it gave a median 0.8 of the measured value, and 0.65 to 1.1 for eight in ten. About a quarter of those were measured as diffusivities, which we multiplied by our own heat capacities. For 19 oxide and nitride films the median was 0.8 too, but that range was 0.5 to 1.6, and it predicted the changes between one laboratory's films no better than assuming none. In–Zn and In–Ga–Zn oxides read 0.45 to 0.75, and no oxide of Hf or Zr could be checked. Other temperatures are nearly unchecked, and the cold values can be much lower still, as Si₃N₄'s was at 100 K.", "at_300_k_w_per_m_k": 0.84, "along_x_y_and_z_at_300_k_w_per_m_k": [0.916, 0.772, 0.832], "by_temperature_w_per_m_k": {"100 K": 0.376, "150 K": 0.54, "200 K": 0.671, "250 K": 0.769, "300 K": 0.84, "400 K": 0.931, "500 K": 0.982, "600 K": 1.01}}, "dielectric_response": {"method": "Perturbation theory in r²SCAN+rVV10 by our DFT code, on a shifted 2×2×2 mesh, with the ions' part from the harmonic modes at Γ. One soft mode can dominate that part in a cell.", "known_error": "These weren't themselves checked against measurements. In 356 oxide cells both constants were a median 2% above those of a method in VASP, whose static constant erred by about 25% against measured oxides. That one was 1.6 to 1.8 times too high for five of nine films with much La or Zr, and only 0.4 to 0.6 of the four highest measured constants, those of Nb₂O₅, SrTa₂O₆, LaLuO₃ and a bismuth borate.", "electronic_dielectric_constant": 3.99, "static_dielectric_constant": 18.2, "mean_born_charges_e": {"Al": 3.03, "Hf": 4.81, "O": -2.32, "Zr": 4.88}}, "run_times": ["r²SCAN+rVV10 relaxation, perturbation theory with a field and Allen–Feldman sums in our DFT code (100 atoms): 597 s on 16 vCPUs (AMD EPYC)."]}